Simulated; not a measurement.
{"formula": "Sc4MgC2Se", "space_group": "P-6m2", "property": "magnetic moments under pressure", "method": {"name": "r²SCAN, from cells of slightly less and more volume with the shape and atoms relaxed, at 0 K", "program": "dft", "known_error": "In our tests of r²SCAN on three strongly magnetic metals, the net moment's fall with pressure was within 12% of the measured one in two of them, but three times too small in YFe₂, and in 29 crystals whose d ln m/d ln V was 1 or more, another meta-GGA found no magnetic order in half, and typically differed by a factor of two in the rest."}, "notes": ["The remaining notes are on the crystal's structure and ground state.", "r²SCAN can give a metal moments that are too large, or that the real one lacks, and can choose the wrong order."], "caution": "Some of these results are doubtful; see the notes after them.", "values": {"log_moment_slope_with_log_volume": null, "hydrostatic_bulk_modulus_GPa": 81.0}, "structure": {"cell": {"a": 3.43, "c": 14.218}, "sites": [["Sc", "2g", 0, 0, 0.3682], ["Sc", "2h", "1/3", "2/3", 0.1986], ["Mg", "1a", 0, 0, 0], ["C", "2i", "2/3", "1/3", 0.2804], ["Se", "1d", "1/3", "2/3", 0.5]], "relaxed_in": "r²SCAN", "starting_structure": "a calculated one from the Open Quantum Materials Database"}, "ground_state": {"method": "r²SCAN", "program": "dft", "energy_above_hull_meV_per_atom": 32, "magnetic_order": "ferromagnetic", "kind_of_order_is_decided_in_this_method": false}, "notes_on_the_results": {"notes": ["With 2% less and more volume (steps of 0.02 in ln V), and the shape and atoms relaxed, in the same magnetic order, the pressure changes by +1.70 and −1.54 GPa, which is a bulk modulus of 81.0 GPa. Each 1% of volume changes a by 0.28% and c by 0.44%.", "The integral of the spin density's size, which is 0.13 μB per atom, changes by +0.70% when squeezed and by −2.45% when stretched. Those make no single slope, as where the spin state changes. The squeezed side alone gives a d ln m/d ln V of −0.35 and the stretched side −1.22, and neither counts as a result.", "The remaining notes are on the crystal's structure and ground state.", "The magnetic order is undecided, since a rougher run with opposed spins, which are slight within the atomic spheres, ended near or below parallel spins and wasn't followed up."]}, "run_times": {"this_property": ["r²SCAN relaxation in a fixed cell, 7 runs (8 atoms, 784 k-points, spin-polarised): from 19 s (4 steps) to 2.0 min (3 steps) on 16 vCPUs, summing to 5.2 min."]}}